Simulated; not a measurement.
{"formula": "LiCrW2O8", "space_group": "C2/c", "property": "magnetic ground state among collinear orders", "method": {"name": "r²SCAN+U (U = 1 eV on Cr and 3 eV on W)", "program": "dft", "known_error": "On oxides and halides with a U in our tests, it told rightly whether a magnet has a net moment or is an antiferromagnet in 158 of 184, missed measured ordered moments by 0.3 μB on average, and gave an order to 10 of 11 that really have none. Its competing phases and elements may have used one too. Put on one zero, their energies agreed within 0.13 meV per atom in nine of ten, but about one magnetic run in fifty ended in another state."}, "notes": ["The moments are spins alone, and a site's is that within a sphere whose radius is about 0.4 of its atom's shortest bond.", "The values with spin–orbit coupling rest on a further run, with no atom moved and the spins started along c. All the others leave it out.", "In our tests on oxides, the gap in r²SCAN with a U missed measured ones by 0.5 eV on average, and was about as often too wide as too narrow."], "caution": "Some of these results are doubtful; see the notes after them.", "structure": {"cell": {"a": 9.236, "b": 11.37, "c": 4.888, "beta": 90.41}, "sites": [["Li", "4e", 0, 0.1541, 0.25], ["Cr", "4e", 0, 0.6749, 0.25], ["W", "8f", 0.2494, 0.4086, 0.2597], ["O", "8f", 0.1183, 0.3187, 0.085], ["O", "8f", 0.1228, 0.1955, 0.6048], ["O", "8f", 0.135, 0.4399, 0.5815], ["O", "8f", 0.1465, 0.0476, 0.051]], "relaxed_in": "r²SCAN+U (U = 1 eV on Cr and 3 eV on W)", "starting_structure": "a calculated one from the Materials Project"}, "values": {"magnetic_order": "antiferromagnetic", "kind_of_order_is_decided_in_this_method": true, "net_moment_μB_per_formula_unit": 0.0, "site_moments_μB": {"Cr": [2.4, -2.4]}, "with_spin_orbit": {"sizes_of_spin_moments_μB": {"Cr": 2.4}}, "without_it_on_the_same_k_points": {"sizes_of_spin_moments_μB": {"Cr": 2.4}}, "list_of_orders": [{"order": "spins opposed in none of the Cr–Cr pairs at 4.67 Å and all at 5.48 Å", "energy_meV_per_magnetic_atom": -2.0}, {"order": "the ground state's order (spins opposed in all of the Cr–Cr pairs at 4.67 Å and all at 5.48 Å)", "energy_meV_per_magnetic_atom": -1.9}, {"order": "spins opposed in none of the Cr–Cr pairs at 4.67 Å and half at 5.48 Å", "energy_meV_per_magnetic_atom": -1.0}, {"order": "spins opposed in all of the Cr–Cr pairs at 4.67 Å and half at 5.48 Å", "energy_meV_per_magnetic_atom": -0.7}, {"order": "parallel spins", "energy_meV_per_magnetic_atom": 0}]}, "ground_state": {"method": "r²SCAN+U", "program": "dft", "energy_above_hull_meV_per_atom": 0}, "notes_on_the_results": {"notes": ["By their coarse meshes of k-points, the list's energies can be several meV off.", "Spins are opposed in all of the Cr–Cr pairs at 4.67 Å and in none at 4.89 Å. The spins form alternating (110) layers, 2.5 to 4.7 Å apart.", "This is the lowest state found from 11 collinear starts. The list's distances and energies, per Cr, are from rougher runs with fewer k-points, on the structure relaxed from parallel spins. With the full k-points, and relaxed only where that promised a gain, this state lies 1.8 meV per Cr below parallel spins. Relaxing this order promised next to no gain, so its structure is the one to which the parallel start relaxed. The order that is lowest in the list has no final run to set against this one, so the pattern of the opposed spins is in doubt. The list leaves out further states, from −0.5 up."]}}